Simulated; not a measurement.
{"formula": "K2TiHF7", "space_group": "P2_1/m", "property": "electronic permittivity and Born charges", "method": {"name": "HSE06 perturbation theory, with the ions held, on the structure from r²SCAN", "program": "dft", "known_error": "In our tests of HSE06 on 19 crystals without moments, the electronic permittivity was typically 2% from the measured one, and at worst 35% too low, but no tested crystal was molecular or hydrogen-bonded."}, "notes": ["The indices and the reflectance, at normal incidence, hold well below the gap and above the vibrations, and the polarisability is by Clausius and Mossotti's relation. A single permittivity is a mean over directions, and the single index and the reflectance follow from the mean electronic permittivity. The principal indices are listed lowest first, and the birefringence is their spread.", "Tensors have x along a and y in the plane of a and b, and a Born tensor is that of the atom at its site's listed position, with a row for each direction of the field. An element's sites are numbered in the structure's order.", "The structure's stability wasn't tested in HSE06.", "The remaining notes are on the crystal's structure and ground state.", "The gap of a halide in r²SCAN is typically 25 to 35% too narrow, by our tests."], "structure": {"cell": {"a": 6.247, "b": 5.897, "c": 8.795, "beta": 99.77}, "sites": [["K", "2e", 0.1785, 0.25, 0.166], ["K", "2e", 0.7658, 0.25, 0.5098], ["Ti", "2e", 0.3046, 0.25, 0.7137], ["H", "2e", 0.656, 0.25, 0.957], ["F", "2e", 0.2138, 0.25, 0.4993], ["F", "2e", 0.4091, 0.25, 0.93], ["F", "2e", 0.8097, 0.25, 0.9565], ["F", "4f", 0.0989, 0.027, 0.727], ["F", "4f", 0.4908, 0.5267, 0.312]], "relaxed_in": "r²SCAN", "starting_structure": "a calculated one from the Materials Project"}, "values": {"electronic_permittivity": 2.01, "refractive_index": 1.42, "principal_refractive_indices": [1.403, 1.415, 1.438], "birefringence": 0.036, "reflectance_below_the_gap": 0.03, "electronic_polarisability_Å3_per_formula_unit": 9.61, "electronic_permittivity_tensor": [[2.06, 0, 0.03], [0, 2.0, 0], [0.03, 0, 1.97]], "born_charges_e": [{"site": "K1", "mean": 1.29, "tensor": [[1.34, 0, 0.01], [0, 1.24, 0], [-0.05, 0, 1.27]]}, {"site": "K2", "mean": 1.15, "tensor": [[1.21, 0, 0], [0, 1.19, 0], [0.02, 0, 1.06]]}, {"site": "Ti", "mean": 4.2, "tensor": [[4.27, 0, 0.2], [0, 4.22, 0], [0.11, 0, 4.09]]}, {"site": "H", "mean": 0.74, "tensor": [[1.31, 0, 0.13], [0, 0.41, 0], [0.4, 0, 0.49]]}, {"site": "F1", "mean": -1.08, "tensor": [[-0.77, 0, -0.2], [0, -0.76, 0], [-0.16, 0, -1.7]]}, {"site": "F2", "mean": -1.15, "tensor": [[-1.07, 0, -0.3], [0, -0.56, 0], [-0.32, 0, -1.82]]}, {"site": "F3", "mean": -0.74, "tensor": [[-1.07, 0, -0.07], [0, -0.56, 0], [-0.25, 0, -0.6]]}, {"site": "F4", "mean": -1.1, "tensor": [[-1.31, -0.62, 0.03], [-0.63, -1.29, 0.04], [0.05, 0.06, -0.69]]}, {"site": "F5", "mean": -1.1, "tensor": [[-1.29, -0.56, 0.08], [-0.58, -1.29, 0.11], [0.07, 0.09, -0.72]]}]}, "ground_state": {"method": "r²SCAN", "program": "dft", "energy_above_hull_meV_per_atom": 0, "magnetic_order": "none"}, "run_times": {"this_property": ["HSE06 single point (22 atoms, 8 k-points): 11 s on 16 vCPUs (Intel Xeon).", "HSE06 DFPT permittivity and Born charges with their ground state (22 atoms, 8 k-points, further k-points of its own for the field's response): 51 s on 16 vCPUs (Intel Xeon).", "Together these used 17 vCPU-minutes."]}}